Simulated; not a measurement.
{"title": "HF breaking the Ge–Si back bond of (*Si)₂(*SiH)GeF, on Si(100)-(2×1), with one H on each dimer atom", "sort": "cleavage of a back bond", "process": "chemical etching, by neutral molecules or atoms in a vacuum, with no ions, light or solvent", "equation": "(*Si)₂(*SiH)GeF + HF(g) → (*Si)(*SiH)GeF₂ + *SiH", "notation": "A star marks an atom that is bound to the rest of the solid, a dot a dangling bond, and (g) one molecule or atom in the gas.", "surface": "Si(100)-(2×1), with one H on each dimer atom. Ge took the place of the reacting Si atom. On the reacting Ge atom, F took the place of H.", "molecules": ["HF, hydrogen fluoride"], "series": [{"series": "A molecule breaks one of a surface atom's bonds (the etchant: HF; the surface: Si(100)-(2×1), with one H on each dimer atom; the site: 1; the bond: to *Si (a back bond); the atom's end groups: F; the atom's bonds to the solid: 3; the reacting element: Ge)", "what_changes": "the proton's relay", "here": "none"}, {"series": "A molecule breaks one of a surface atom's bonds (the etchant: HF; the proton's relay: none; the surface: Si(100)-(2×1), with one H on each dimer atom; the site: 1; the atom's end groups: F; the atom's bonds to the solid: 3; the reacting element: Ge; the kind of bond: one to the solid)", "what_changes": "the bond", "here": "to *Si (a back bond)"}, {"series": "A molecule breaks one of a surface atom's bonds (the etchant: HF; the proton's relay: none; the surface: Si(100)-(2×1), with one H on each dimer atom; the site: 1; the bond: to *Si (a back bond); the atom's end groups: F; the atom's bonds to the solid: 3)", "what_changes": "the reacting element", "here": "Ge"}], "method": {"slab": "The slab was cut from the bulk crystal, with 7 atomic layers and an H-capped back. The lowest 2 layers and their H are held. For this record DFT relaxed all but the 32 held atoms of the slab's 80 (GeSi₅₅H₂₃F), in a periodic cell of 10.87 by 10.87 Å at 90° (1.18 nm²) that is 25 Å high.", "dft": "Plane-wave PAW DFT, with a cutoff of 570 eV (around which the plane waves fade out), a 2×2 mesh of k-points shifted from Γ by 0.5 and 0.5 of a step, Gaussian smearing of 0.01 eV and a dipole correction. Each gas is one molecule in a box, at the same cutoff. Structures were converged on r²SCAN+rVV10's own forces, to 0.03 eV/Å unless a doubt says otherwise, by our optimiser, in which a learned potential only chooses the next point. Each energy is then a single point with a search for lower electronic states, magnetic ones included. The values in HSE06-D3(BJ), rev-vdW-DF2, RPBE and ωB97M-V are such single points on r²SCAN+rVV10's structures, and not those methods' own minima or saddles. RPBE has no dispersion term, so can put a state that dispersion binds, as it does a large adsorbed molecule, far too high. The values on a finer k-mesh are single points on the same structures.", "search": "Paths were searched with the potential PET-MAD (PET-MAD-S 1.6, learned from r²SCAN without spin), with D3(BJ) added. From 2 choices of reacting atoms it relaxed 96 poses with the bonds half made, tried to climb from 2 of them to saddles, and drove the bonds from 10 other starts, and found 9 paths, repeats included. 2 of the lowest paths were then tried in DFT. The record gives one that runs downhill from the gas if there is one, and otherwise the lowest, preferring those without side reactions. Each saddle has a negative curvature in DFT, and was followed down on both sides. A lower path, or another reaction altogether, may exist. Any barrier between the gas and the path's start wasn't searched for in DFT. Beside those counts, a second search from 22 new starts, with another learned potential, offered DFT one further path. The lowest product was also sought by a second search, from new starts.", "clusters": "A value “on a cluster” is the slab's in ωB97M-V, plus the named method's less ωB97M-V's on H16F2GeSi8, which is cut from each structure around the reacting atoms, with H on its 12 cut bonds. A gas is its own cluster. Those runs are the DFT code's, all-electron and scalar-relativistic, with the functionals in x2c-TZVPPall with added diffuse functions, and with no counterpoise correction. CCSD(T) is on restricted Hartree–Fock orbitals, with a frozen core and frozen natural orbitals, in x2c-TZVPPall, and MP2 adds the step to x2c-QZVPPall with diffuse functions, without extrapolating. Whatever the cluster leaves out, such as most of a molecule's binding by dispersion, stays the hybrid's. As a test of the cut, the change from r²SCAN+rVV10 to ωB97M-V in the barrier differs by 0.02 eV between cluster and slab, or 1% of that value.", "zero_point_terms": "They are harmonic, from the vibrations of 12 atoms at and around the reacting bonds, with all the others held.", "warnings": "The optimiser's points go through the program's interface for dynamics, which can warn of a trajectory's energy whenever the search jumps to an unrelated structure. A real change of electronic state at a given structure shows against its single point, and is then listed as a doubt."}, "known_errors": ["Where 17 saddles from the same search were set against experiments, mostly for small molecules on silicon and metals, r²SCAN+rVV10's energy from the gas was off by 0.38 eV on average (70% of their mean size), and too low in 16. Against seven measured activation energies of eliminations from silanes, halodisilanes and germanes in the gas, r²SCAN+rVV10 with zero-point terms was off by 0.18 eV on average (8%), and missed our mark on the changes between like reactions (0.28 eV off, or about 100% of their mean size). On those molecules ωB97M-V (7%) and CCSD(T) (5%) met our marks. The highest step of one atom's removal didn't predict the measured activation energies of eight whole etches of Si and SiO₂, and missed our mark. Three of those, all by halogens or their atoms, had a stage for which no path to a stable product was found, and the other five were off by 0.8 eV on average (about 80%).", "In a random 44 steps with a whole barrier, a harder search from another seed moved that by a mean 0.04 eV (3%), and lowered no highest saddle by over 0.05 eV, but in two it found only a barrier 0.3 or 0.5 eV (5 or 48%) higher. Of eight with a partial or stray path, it lowered one by 1.05 eV (75% of those barriers' mean). Of 11 with no barrier, it gave a saddle in one. ", "Energies are electronic ones, extrapolated to no smearing, with no zero-point, thermal or entropy terms and no spin–orbit coupling. They hold for this slab and coverage, and the slab's size wasn't varied for this case."], "doubts": ["This is the flat monohydride, whereas a wafer that was last cleaned in HF is rougher and richer in H."], "reacting_bonds": {"mechanism_searched": "The reacting Ge atom gains F, and the Si atom from which it parts gains H.", "site_and_mechanism": "directly", "bonds_to_form": ["Ge49–F81", "Si48–H82"], "bonds_to_break": ["F81–H82", "Ge49–Si48"]}, "outcome": "One saddle was found on the path.", "values": [{"quantity": "barrier", "definition": "The energy of the saddle less that of the path's start.", "eV": {"r²SCAN+rVV10": 1.85, "CCSD(T) on a cluster": 2.23, "HSE06-D3(BJ)": 2.01, "rev-vdW-DF2": 1.77, "RPBE": 1.81, "ωB97M-V": 2.11, "r²SCAN+rVV10 on a finer k-mesh": 1.85}, "agreement": "The slab's 4 methods with dispersion span 0.34 eV, or 18% of r²SCAN+rVV10's value.", "zero_point_term_to_add_eV": {"r²SCAN+rVV10": -0.15}}, {"quantity": "saddle's energy from the gas", "definition": "The energy of the saddle less that of the reactants apart. It's negative where the saddle lies below the gas's level.", "eV": {"r²SCAN+rVV10": 1.29, "CCSD(T) on a cluster": 1.74, "HSE06-D3(BJ)": 1.53, "rev-vdW-DF2": 1.26, "RPBE": 1.62, "ωB97M-V": 1.56, "r²SCAN+rVV10 on a finer k-mesh": 1.29}, "agreement": "The slab's 4 methods with dispersion agree on the sign, and span 0.30 eV, or 23% of r²SCAN+rVV10's value. RPBE, without dispersion, has the same sign as r²SCAN+rVV10.", "zero_point_term_to_add_eV": {"r²SCAN+rVV10": -0.07}}, {"quantity": "reverse barrier", "definition": "The energy of the saddle less that of the path's end.", "eV": {"r²SCAN+rVV10": 1.36, "CCSD(T) on a cluster": 1.64, "HSE06-D3(BJ)": 1.36, "rev-vdW-DF2": 1.25, "RPBE": 1.24, "ωB97M-V": 1.6, "r²SCAN+rVV10 on a finer k-mesh": 1.36}, "agreement": "The slab's 4 methods with dispersion span 0.35 eV, or 26% of r²SCAN+rVV10's value.", "zero_point_term_to_add_eV": {"r²SCAN+rVV10": -0.08}}, {"quantity": "adsorption energy", "definition": "The energy of the path's start less that of the reactants apart. It's negative where the gas binds, before it reacts. Only places near the reacting sites were searched.", "eV": {"r²SCAN+rVV10": -0.56, "CCSD(T) on a cluster": -0.5, "HSE06-D3(BJ)": -0.48, "rev-vdW-DF2": -0.51, "RPBE": -0.19, "ωB97M-V": -0.54, "r²SCAN+rVV10 on a finer k-mesh": -0.56}, "agreement": "The slab's 4 methods with dispersion agree on the sign, and span 0.08 eV, or 14% of r²SCAN+rVV10's value. RPBE, without dispersion, has the same sign as r²SCAN+rVV10.", "zero_point_term_to_add_eV": {"r²SCAN+rVV10": 0.08}}, {"quantity": "reaction energy", "definition": "The energy of the path's end less that of the reactants apart. It's negative where the step releases energy. The product is the minimum in which this path ends, and may not be the lowest.", "eV": {"r²SCAN+rVV10": -0.07, "CCSD(T) on a cluster": 0.09, "HSE06-D3(BJ)": 0.17, "rev-vdW-DF2": 0.01, "RPBE": 0.38, "ωB97M-V": -0.04, "r²SCAN+rVV10 on a finer k-mesh": -0.07}, "agreement": "The slab's 4 methods with dispersion disagree on the sign, and span 0.24 eV. RPBE, without dispersion, has the opposite sign to r²SCAN+rVV10. CCSD(T) on a cluster has the opposite sign to r²SCAN+rVV10.", "zero_point_term_to_add_eV": {"r²SCAN+rVV10": 0.01}}], "rate_constants": {"about": "log₁₀ of rates in s⁻¹ over one saddle at one site, by harmonic transition-state theory. Each takes its method's energies, and r²SCAN+rVV10's quantum vibrations of the atoms that the zero-point terms cover, with those under 50 cm⁻¹ raised to that. The spread is that of the methods with dispersion. It isn't the whole error, since tunnelling, other paths, anharmonic motion and the other atoms' entropy are left out. None is given where a barrier is too low for the theory, or from a molecule that the method binds by under 3kT. They haven't been checked against measurements, and aren't rates of growth or etching.", "tables": [{"of": "From the gas over the saddle. It's for a free site and an ideal gas at 1 Torr, and holds while adsorbed molecules mostly desorb again. None is given where they would mostly fill the site.", "rates": [{"celsius": 25, "log10_per_second": {"r²SCAN+rVV10": -17.4, "CCSD(T) on a cluster": -24.9, "HSE06-D3(BJ)": -21.4, "rev-vdW-DF2": -16.9, "RPBE": -22.9, "ωB97M-V": -22.0}, "spread_in_decades": 8.0}, {"celsius": 250, "log10_per_second": {"r²SCAN+rVV10": -8.6, "CCSD(T) on a cluster": -12.9, "HSE06-D3(BJ)": -10.9, "rev-vdW-DF2": -8.3, "RPBE": -11.8, "ωB97M-V": -11.2}, "spread_in_decades": 4.6}, {"celsius": 600, "log10_per_second": {"r²SCAN+rVV10": -3.8, "CCSD(T) on a cluster": -6.4, "HSE06-D3(BJ)": -5.2, "rev-vdW-DF2": -3.7, "RPBE": -5.7, "ωB97M-V": -5.4}, "spread_in_decades": 2.7}]}, {"of": "From the path's start over the saddle. The molecule can desorb instead, so this doesn't rank gases by how readily they react.", "rates": [{"celsius": 25, "log10_per_second": {"r²SCAN+rVV10": -16.3, "CCSD(T) on a cluster": -22.8, "HSE06-D3(BJ)": -19.0, "rev-vdW-DF2": -15.0, "RPBE": -15.7, "ωB97M-V": -20.7}, "spread_in_decades": 7.8}, {"celsius": 250, "log10_per_second": {"r²SCAN+rVV10": -3.9, "CCSD(T) on a cluster": -7.6, "HSE06-D3(BJ)": -5.4, "rev-vdW-DF2": -3.1, "RPBE": null, "ωB97M-V": -6.4}, "spread_in_decades": 4.5}, {"celsius": 600, "log10_per_second": {"r²SCAN+rVV10": 2.8, "CCSD(T) on a cluster": 0.5, "HSE06-D3(BJ)": 1.8, "rev-vdW-DF2": 3.2, "RPBE": null, "ωB97M-V": 1.3}, "spread_in_decades": 2.7}]}, {"of": "Backwards from the path's end over the saddle.", "rates": [{"celsius": 25, "log10_per_second": {"r²SCAN+rVV10": -8.9, "CCSD(T) on a cluster": -13.7, "HSE06-D3(BJ)": -8.9, "rev-vdW-DF2": -6.9, "RPBE": -6.8, "ωB97M-V": -13.0}, "spread_in_decades": 6.8}, {"celsius": 250, "log10_per_second": {"r²SCAN+rVV10": 0.6, "CCSD(T) on a cluster": -2.2, "HSE06-D3(BJ)": 0.5, "rev-vdW-DF2": 1.7, "RPBE": 1.7, "ωB97M-V": -1.8}, "spread_in_decades": 3.9}, {"celsius": 600, "log10_per_second": {"r²SCAN+rVV10": 5.6, "CCSD(T) on a cluster": 4.0, "HSE06-D3(BJ)": 5.6, "rev-vdW-DF2": 6.3, "RPBE": 6.3, "ωB97M-V": 4.2}, "spread_in_decades": 2.3}]}]}, "notes": ["A separate search over sites and conformers found no product of this equation alone that lies more than 0.05 eV below this path's."], "states": {"about": "All of these are r²SCAN+rVV10's, unless a key names another method. An atom's number is its place in the cell, and a bonded neighbour is any atom within about 1.3 times the sum of the covalent radii, which at a saddle can be a mere contact. Energies count from the surface before the step, with any arriving gas far away. An imaginary wavenumber is from DFT's curvature along a direction that the optimiser's model gave, so its size is a lower limit. Stiff vibrations are the harmonic ones above 1300 cm⁻¹, of the atoms around the reacting bonds alone. Bader's charges are left out where their basins were doubtful, and on a slab with covalent bonds between like atoms, where their signs can mislead. Löwdin's are on another scale, and are too positive by the electrons that their orbitals miss, as their mean shows. A slab's gap and edges are those of the whole thin slab at its k-points, surface states and underside included, so they aren't the material's own. Those points omit Γ, so they can overstate even the slab's gap, and serve only to compare states. Where a molecule has no bound empty level, its LUMO is a state of its box. The dipole is the whole cell's, and is positive where its positive end is on top.", "in_order": [{"state": "the surface before the step", "is": "a minimum", "lengths_Å": {"Ge49–Si48": 2.39}, "stiff_vibrations_per_cm": [2171, 2172], "bonded_neighbours_Å": {"Si48": "Si56 2.35, Si36 2.35, Si33 2.37, Ge49 2.39", "Ge49": "F80 1.76, Si48 2.39, Si41 2.39, Si52 2.45"}, "loewdin_charges_e": {"Si48": 0.01, "Ge49": 0.54, "mean of all atoms": 0.04}, "gap_eV": {"r²SCAN+rVV10": 1.67, "HSE06-D3(BJ)": 2.09}, "band_edges_from_the_vacuum_eV": {"r²SCAN+rVV10": {"highest_filled": -5.56, "lowest_empty": -3.89}, "HSE06-D3(BJ)": {"highest_filled": -5.81, "lowest_empty": -3.72}}, "dipole_e_Å": -0.19}, {"state": "the arriving gas", "is": "a molecule of HF", "lengths_Å": {"F81–H82": 0.92}, "stiff_vibrations_per_cm": [4095], "bonded_neighbours_Å": {"F81": "H82 0.92", "H82": "F81 0.92"}, "loewdin_charges_e": {"F81": -0.46, "H82": 0.53, "mean of all atoms": 0.04}, "homo_lumo_gap_eV": {"r²SCAN+rVV10": 9.73, "HSE06-D3(BJ)": 10.74}}, {"state": "the path's start", "is": "a minimum", "energy_eV": -0.56, "lengths_Å": {"Ge49–F81": 3.41, "Si48–H82": 3.19, "F81–H82": 0.95, "Ge49–Si48": 2.39}, "stiff_vibrations_per_cm": [2171, 2183, 3498], "bonded_neighbours_Å": {"Si48": "Si56 2.35, Si36 2.35, Si33 2.37, Ge49 2.39", "Ge49": "F80 1.81, Si48 2.39, Si41 2.39, Si52 2.45", "F81": "H82 0.95", "H82": "F81 0.95"}, "loewdin_charges_e": {"Si48": 0.04, "Ge49": 0.48, "F81": -0.48, "H82": 0.48, "mean of all atoms": 0.04}, "gap_eV": {"r²SCAN+rVV10": 1.66, "HSE06-D3(BJ)": 2.09}, "dipole_e_Å": -0.15}, {"state": "the saddle", "is": "a saddle", "energy_eV": 1.29, "lengths_Å": {"Ge49–F81": 2.02, "Si48–H82": 1.84, "F81–H82": 1.13, "Ge49–Si48": 2.91}, "angles_deg": {"H82–F81–Ge49": 77, "Si48–Ge49–F81": 71, "F81–H82–Si48": 166, "Ge49–Si48–H82": 45}, "imaginary_wavenumber_per_cm": 724, "stiff_vibrations_per_cm": [1320, 2162, 2183], "bonded_neighbours_Å": {"Si48": "H82 1.84, Si56 2.35, Si36 2.35, Si33 2.37, Ge49 2.91", "Ge49": "F80 1.78, F81 2.02, Si41 2.40, Si52 2.44, Si48 2.91", "F81": "H82 1.13, Ge49 2.02", "H82": "F81 1.13, Si48 1.84"}, "loewdin_charges_e": {"Si48": -0.14, "Ge49": 0.78, "F81": -0.41, "H82": 0.3, "mean of all atoms": 0.04}, "gap_eV": {"r²SCAN+rVV10": 1.56, "HSE06-D3(BJ)": 1.99}, "dipole_e_Å": -0.26}, {"state": "the path's end", "is": "a minimum", "energy_eV": -0.07, "lengths_Å": {"Ge49–F81": 1.74, "Si48–H82": 1.49, "F81–H82": 2.32, "Ge49–Si48": 3.51}, "stiff_vibrations_per_cm": [2175, 2184, 2196], "bonded_neighbours_Å": {"Si48": "H82 1.49, Si36 2.34, Si56 2.34, Si33 2.34", "Ge49": "F81 1.74, F80 1.77, Si52 2.43, Si41 2.45", "F81": "Ge49 1.74", "H82": "Si48 1.49"}, "loewdin_charges_e": {"Si48": 0.15, "Ge49": 1.0, "F81": -0.48, "H82": -0.08, "mean of all atoms": 0.04}, "gap_eV": {"r²SCAN+rVV10": 1.77, "HSE06-D3(BJ)": 2.21}, "dipole_e_Å": -0.35}]}, "structures": {"about": "Positions in Å of the reacting groups and the atoms that hold them, with the vacuum along +z. The minima and saddles are r²SCAN+rVV10's. The slab is periodic in its plane, so two bonded atoms may be printed a cell apart.", "the path's start": "Si33 -0.02 5.44 12.48; Si36 2.72 2.71 12.24; Si41 4.18 6.78 13.71; Si48 1.38 3.97 13.70; Ge49 3.25 4.90 14.85; Si52 4.99 3.17 14.95; Si56 0.50 2.19 14.96; F80 2.71 5.37 16.52; F81 0.21 5.55 16.25; H82 1.12 5.51 16.48", "the saddle": "Si33 -0.02 5.41 12.48; Si36 2.73 2.77 12.30; Si41 4.22 6.81 13.70; Si48 1.39 4.02 13.77; Ge49 3.71 5.03 15.22; Si52 5.09 3.03 14.97; Si56 0.47 2.18 14.92; F80 4.57 5.58 16.68; F81 2.06 5.29 16.35; H82 1.65 4.86 15.39", "the path's end": "Si33 -0.08 5.44 12.40; Si36 2.74 2.74 12.24; Si41 4.23 6.77 13.84; Si48 1.29 3.96 13.61; Ge49 3.98 5.06 15.58; Si52 5.15 3.02 15.01; Si56 0.49 2.22 14.95; F80 5.16 5.62 16.79; F81 2.61 5.00 16.65; H82 2.13 4.92 14.38"}, "run_times": ["r²SCAN+rVV10 relaxation, with the learned potential PET-MAD choosing the steps, 6 runs (80 to 82 atoms): 53 to 89 s each on 16 vCPUs (AMD EPYC, Intel Xeon).", "r²SCAN+rVV10 single point, with a search for lower electronic states, 10 runs (80 to 82 atoms): 51 to 142 s each on 16 vCPUs (AMD EPYC, Intel Xeon).", "search for the step's paths with the learned potential PET-MAD and D3(BJ) (82 atoms): 1,222 s on 16 vCPUs (AMD EPYC).", "starts for a second search with the learned potential PET-MAD and D3(BJ) (82 atoms): 166 s on 8 vCPUs (Intel Xeon).", "searches for saddles and their ends with a learned potential, and not DFT (82 atoms): 25 s on one shared H100.", "single points on a second search's paths with the learned potential PET-MAD and D3(BJ) (82 atoms): 33 s on 4 vCPUs (Intel Xeon).", "r²SCAN+rVV10 relaxation of a molecule in the DFT code, with the learned potential PET-MAD choosing the steps (2 atoms): 11 s on 8 vCPUs (AMD EPYC).", "r²SCAN+rVV10 single point of a molecule in the DFT code, with a search for lower electronic states, 2 runs (2 atoms): 13 to 17 s each on 8 vCPUs (AMD EPYC).", "r²SCAN+rVV10 search for saddles and their ends in the DFT code, with the learned potential PET-MAD choosing the steps (82 atoms): 307 s on 16 vCPUs (AMD EPYC).", "search for the lowest product with the learned potential PET-MAD and D3(BJ) (82 atoms): 112 s on 16 vCPUs (AMD EPYC).", "first guesses at the step's saddles with the learned potential PET-MAD and D3(BJ) (82 atoms): 263 s on 16 vCPUs (AMD EPYC).", "relaxations with a learned potential, and not DFT (82 atoms): 29 s on one shared H100.", "checks of the proposed structures with the learned potential PET-MAD and D3(BJ) (82 atoms): 20 s on 8 vCPUs (AMD EPYC).", "rev-vdW-DF2 single point of a molecule in the DFT code, with a search for lower electronic states (2 atoms): 9 s on 8 vCPUs (AMD EPYC).", "RPBE single point of a molecule in the DFT code, with a search for lower electronic states (2 atoms): 6 s on 8 vCPUs (AMD EPYC).", "HSE06-D3(BJ) single point of a molecule in the DFT code, with a search for lower electronic states (2 atoms): 12 s on 8 vCPUs (AMD EPYC).", "ωB97M-V single point of a molecule in the DFT code, with a search for lower electronic states (2 atoms): 30 s on 8 vCPUs (AMD EPYC).", "rev-vdW-DF2 single point, with a search for lower electronic states (80 atoms): 107 s on 16 vCPUs (Intel Xeon).", "RPBE single point, with a search for lower electronic states (80 atoms): 49 s on 16 vCPUs (Intel Xeon).", "HSE06-D3(BJ) single point, with a search for lower electronic states (80 atoms): 17 s on one H200.", "ωB97M-V single point, with a search for lower electronic states (80 atoms): 35 s on one H200.", "rev-vdW-DF2 single points on 3 structures in the DFT code, with a search for lower electronic states (82 atoms): 104 s on 16 vCPUs (AMD EPYC).", "RPBE single points on 3 structures in the DFT code, with a search for lower electronic states (82 atoms): 211 s on 16 vCPUs (Intel Xeon).", "HSE06-D3(BJ) single points on 3 structures in the DFT code, with a search for lower electronic states (82 atoms): 820 s on 16 vCPUs (AMD EPYC).", "ωB97M-V single points on 3 structures in the DFT code, with a search for lower electronic states (82 atoms): 2,632 s on 16 vCPUs (AMD EPYC).", "r²SCAN+rVV10 single points on 3 structures in the DFT code, with a search for lower electronic states (82 atoms): 739 s on 16 vCPUs (Intel Xeon).", "r²SCAN+rVV10 force constants by finite differences in the DFT code, 4 runs (80 to 82 atoms): 434 to 2,259 s each on 16 vCPUs (AMD EPYC, Intel Xeon).", "r²SCAN+rVV10 force constants by finite differences in the DFT code (2 atoms): 25 s on 8 vCPUs (AMD EPYC).", "single points of a molecule or a capped cluster in HSE06-D3(BJ), ωB97M-V, r²SCAN+rVV10, in a triple-zeta basis, in the DFT code, 5 runs (2 to 27 atoms): 3 to 54 s each on 8 vCPUs (AMD EPYC).", "CCSD(T) of a molecule or a capped cluster in a triple-zeta basis, with MP2 in a quadruple-zeta one, in the DFT code, 4 runs (25 to 27 atoms): 248 to 646 s each on 32 vCPUs (Intel Xeon).", "CCSD(T) of a molecule or a capped cluster in a triple-zeta basis, with MP2 in a quadruple-zeta one, in the DFT code (2 atoms): 4 s on 8 vCPUs (AMD EPYC)."]}